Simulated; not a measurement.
{"formula": "FeRuPtGa", "space_group": "F-43m", "property": "magnetocrystalline anisotropy and orbital moments", "method": {"name": "r²SCAN with spin–orbit coupling, by second variation with a local stand-in for r²SCAN's exchange–correlation kernel in the spins' response", "program": "dft", "known_error": "We haven't tested its orbital moments against measurements."}, "notes": ["Orbital moments are means over a site's atoms, within atomic spheres, in second variation, and positive where parallel to the atom's spin.", "The finest k-mesh has 729 points, with 44 empty bands and a smearing of 0.1 eV.", "The remaining notes are on the crystal's structure and ground state.", "The magnetic orders were compared without spin–orbit coupling, which is strong on Ru, and can change which is lowest.", "r²SCAN can give a metal moments that are too large, or that the real one lacks, and can choose the wrong order."], "values": {"anisotropy_constant_MJ_per_m3": null, "spin_magnetisation_T": 0.95, "orbital_moments_μB": {"spins along a": {"Fe": 0.031, "Ru": -0.004, "Pt": 0.062}}}, "structure": {"cell": {"a": 6.044}, "sites": [["Fe", "4a", 0, 0, 0], ["Ru", "4c", 0.25, 0.25, 0.25], ["Pt", "4d", 0.75, 0.75, 0.75], ["Ga", "4b", 0.5, 0.5, 0.5]], "relaxed_in": "r²SCAN", "starting_structure": "a calculated one from the Alexandria database"}, "ground_state": {"method": "r²SCAN", "program": "dft", "energy_above_hull_meV_per_atom": 0, "magnetic_order": "ferromagnetic"}, "notes_on_the_results": {"notes": ["Spin–orbit coupling is added to the collinear state by second variation. In r²SCAN the spin moments within atomic spheres are Fe 3.32, Ru 0.93, Pt 0.28 μB.", "The crystal and its order are cubic, so to second order in the coupling no direction is favoured. The fourth-order constant that is left isn't calculated. In a metal it is usually some hundredths of a MJ/m³, but can be much more where an atom has a large orbital moment."]}, "run_times": {"this_property": ["r²SCAN single point with force-theorem magnetic anisotropy (4 atoms, 9×9×9 k-mesh, spin-polarised): 27 s on 4 vCPUs (AMD EPYC)."]}}